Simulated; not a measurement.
{"formula": "Ca2Cu2Ge3", "space_group": "Cmcm", "property": "plasma frequency and Fermi velocity", "method": {"name": "r²SCAN", "program": "The DFT code and BoltzTraP2 26.3.1", "known_error": "In our tests on 28 metals, its plasma frequencies missed the measured ones by 13% in the median and were mostly too high, most of all in the magnets Fe and FeSn, at 1.7 and 2.6 times the measured."}, "notes": ["BoltzTraP2 interpolated the bands from 352 irreducible k-points. The sums over the Fermi surface are at 300 K, without spin–orbit coupling. The plasma frequency is Drude's, unscreened. All electrons are taken to have one mean free path λ, which isn't calculated. Correlations that make electrons heavier are left out."], "values": {"plasma_frequency_eV": 3.7, "rms_fermi_velocity_1e5_m_per_s": 5.62, "resistivity_times_mean_free_path_1e-16_ohm_m2": 22.1, "lowest_plasma_frequency_eV": 2.86, "highest_plasma_frequency_eV": 4.49, "resistivity_times_mean_free_path_along_best_axis_1e-16_ohm_m2": 15.0, "resistivity_times_mean_free_path_along_worst_axis_1e-16_ohm_m2": 34.2}, "structure": {"cell": {"a": 4.301, "b": 18.21, "c": 6.749}, "sites": [["Ca", "4c", 0, 0.0564, 0.25], ["Ca", "4c", 0, 0.84, 0.25], ["Cu", "8f", 0, 0.311, 0.5641], ["Ge", "4c", 0, 0.2256, 0.25], ["Ge", "8f", 0, 0.4375, 0.0686]], "relaxed_in": "r²SCAN", "starting_structure": "a calculated one from the Alexandria database"}, "ground_state": {"method": "r²SCAN", "program": "dft", "energy_above_hull_meV_per_atom": 32, "magnetic_order": "none"}, "notes_on_the_results": {"notes": ["The plasma frequency is 4.49 eV along a, 3.58 along b and 2.86 along c, with a root mean square of 3.70. On their own k-mesh, these sums have 0.31 states per eV and atom at the Fermi level.", "The resistivity times λ is 15.0 × 10⁻¹⁶ Ω m² along a, 25.0 along b and 34.2 along c, with a harmonic mean of 22.1."]}, "run_times": {"this_property": ["r²SCAN single point with band energies, 5 runs (14 atoms, 162 k-points): from 14 s (bands at 80 k-points) to 38 s (bands at 320 k-points) on 16 vCPUs (AMD EPYC), summing to 2.2 min.", "BoltzTraP2, band interpolation and Boltzmann transport, 3 runs (14 atoms): from 4 s (5 bands, 80 irreducible k-points) to 5 s (5 bands, 352 irreducible k-points) on 4 vCPUs (AMD EPYC), summing to 14 s.", "Together these used 36 vCPU-minutes."]}}